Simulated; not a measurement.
{"formula": "BaSrSi", "space_group": "Pnma", "property": "dielectric response", "method": {"name": "r²SCAN perturbation theory, at 0 K", "program": "dft", "known_error": "In our tests against measurements, in r²SCAN, electronic permittivities were typically 5% off (81 crystals)."}, "caution": "Some of these results are doubtful; see the notes after them.", "values": {"static_permittivity": null, "electronic_permittivity": null, "ionic_permittivity": null, "refractive_index": null, "principal_refractive_indices": null, "birefringence": null, "reflectance_below_the_gap": null, "electronic_polarisability_Å3_per_formula_unit": null, "static_permittivity_tensor": null, "electronic_permittivity_tensor": null, "born_charges_e": null, "infrared_active_frequencies_cm-1": null, "permittivity_that_each_adds": null, "other_optical_frequencies_cm-1": null, "highest_polar_longitudinal_frequency_cm-1": null}, "structure": {"cell": {"a": 8.598, "b": 5.25, "c": 9.614}, "sites": [["Ba", "4c", 0.0259, 0.25, 0.1754], ["Sr", "4c", 0.1447, 0.25, 0.579], ["Si", "4c", 0.2671, 0.25, 0.8971]], "relaxed_in": "r²SCAN", "starting_structure": "a calculated one from the Alexandria database"}, "ground_state": {"method": "r²SCAN", "program": "dft", "energy_above_hull_meV_per_atom": 0, "magnetic_order": "none"}, "notes_on_the_results": {"notes": ["The k-mesh may be coarse for the vibrations. It wasn't refined further, since a small error in their forces would change the static permittivity by under 4%.", "The numbers that follow are only as calculated, and are too unsure to count as results. In r²SCAN the least direct gap is only 0.16 eV, under our limit of 0.3 eV, below which the response to a field may not be converged.", "Electronic permittivity ε∞, with the ions held: 14.59 along a, 19.04 along b and 13.68 along c, with a mean of 15.77. Well below the gap and above the vibrations, the mean gives a refractive index of 3.971, and the birefringence is 0.665. The least direct gap is only 0.16 eV in r²SCAN, whose gaps are usually too narrow, so the electronic permittivity and the figures that grow with it may be too large. In our tests r²SCAN's ε∞ was 7% above measurement in GaAs, but 29% in Cu₂O, whose band edge has d states.", "Born charges in e, as means over directions: Ba +2.58 (principal values +2.21, +2.56 and +2.96), Sr +1.72, Si −4.30.", "Static permittivity, with the ions free and the cell held: 32.7 along a, 49.7 along b and 25.8 along c, with a mean of 36.1. Of the 20.3 that the ions add to the mean permittivity, 6.49 comes from the vibration at 72 cm⁻¹ (kinetic energy 45% Ba, 33% Sr and 22% Si), 3.74 from that at 162 cm⁻¹ (67% Si and 32% Sr) and 3.54 from that at 163 cm⁻¹ (80% Si and 18% Sr). The lowest vibration that adds 0.1 or more is at 45 cm⁻¹ (89% Ba), and adds 1.17. The polar vibrations' mean frequency, weighted by what each adds and taken over inverse squares, is 87 cm⁻¹.", "Optical vibrations at Γ, without the longitudinal shift, run from 45 to 222 cm⁻¹, and number 33. The lowest optical vibration's kinetic energy is 89% Ba, and the highest one's 97% Si. With the field that a long polar wave brings, the highest frequency in any direction is 234 cm⁻¹, and that vibration's kinetic energy is 86% Si and 12% Sr.", "The remaining notes are on the crystal's structure and ground state.", "Learned potentials relaxed some other structures of this formula and put them higher, and DFT didn't calculate them, so one may still be lower.", "In r²SCAN, a gap as narrow as this crystal's is often half the real one, or less."]}, "run_times": {"this_property": ["r²SCAN DFPT Γ-point phonons, permittivity and Born charges with their ground state (12 atoms, 90 k-points, 720-point k-mesh for the density and further k-points of its own for the field's response): 3.1 min on 16 vCPUs (AMD EPYC)."]}}